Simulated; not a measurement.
{"formula": "NaSCN·2H2O", "space_group": "P-1", "property": "band gap", "method": {"name": "HSE06, without phonons or spin–orbit coupling, but for the values that name the coupling", "program": "dft", "known_error": "In our tests on crystals other than halides to which it gave 4 to 6 eV, HSE06 missed 14 measured band gaps by 0.4 eV on average, nearly always too narrow, and 28 edges of absorption by as much, either way."}, "notes": ["HSE06's band edges were sought on its k-mesh, at points where the ground state's bands lie at or near their edges, and where its own levels pointed to a narrower gap. So a place that symmetry doesn't fix is usually taken from those bands, and is only rough.", "Coordinates of k are in the reciprocal axes of the conventional cell."], "structure": {"cell": {"a": 6.576, "b": 6.618, "c": 11.693, "alpha": 98.12, "beta": 91.23, "gamma": 103.57}, "sites": [["Na", "2i", 0.0682, 0.1058, 0.1503], ["Na", "2i", 0.2262, 0.4021, 0.4384], ["C", "2i", 0.1057, 0.4788, 0.7142], ["C", "2i", 0.4794, 0.9129, 0.2358], ["O", "2i", 0.0204, 0.0583, 0.3486], ["O", "2i", 0.1784, 0.1752, 0.963], ["O", "2i", 0.3308, 0.3943, 0.2415], ["O", "2i", 0.4869, 0.7198, 0.4984], ["N", "2i", 0.0377, 0.3945, 0.6212], ["N", "2i", 0.4178, 0.0195, 0.6774], ["H", "2i", 0.0409, 0.9266, 0.3687], ["H", "2i", 0.1318, 0.9606, 0.6504], ["H", "2i", 0.172, 0.3056, 0.9346], ["H", "2i", 0.3138, 0.5117, 0.2036], ["H", "2i", 0.3246, 0.1701, 0.9565], ["H", "2i", 0.4521, 0.8185, 0.5609], ["H", "2i", 0.4807, 0.1983, 0.5648], ["H", "2i", 0.4708, 0.3801, 0.2219], ["S", "2i", 0.2001, 0.598, 0.8434], ["S", "2i", 0.3392, 0.8143, 0.1159]], "relaxed_in": "r²SCAN+rVV10", "starting_structure": "a calculated one from the Materials Cloud three-dimensional crystals database, as copied in the data set Massive Atomic Diversity"}, "values": {"band_gap_eV": 5.64, "gap_type": "indirect", "valence_top_at": "zone-boundary point k = (0.5, 0, −0.5)", "conduction_bottom_at": "Γ", "least_direct_gap_eV": 5.8, "least_direct_gap_at": "near k = (0.12, 0.14, −0.17)", "band_gap_with_spin_orbit_eV": 5.64}, "ground_state": {"method": "r²SCAN+rVV10", "program": "dft", "energy_above_hull_meV_per_atom": 90, "band_gap_eV": 4.85, "magnetic_order": "none"}, "notes_on_the_results": {"notes": ["Spin–orbit coupling doesn't change the gap in r²SCAN on this structure, and so is taken not to change HSE06's."]}, "run_times": {"this_property": ["HSE06 single point with band energies (40 atoms, 12 k-points, bands at 9 k-points): 27 s on 16 vCPUs (AMD EPYC).", "r²SCAN single point, 2 runs (40 atoms): 8 s (24 k-points) and 18 s (100 k-points) on 16 vCPUs (AMD EPYC).", "r²SCAN single point with band energies, 4 runs (40 atoms, 24 k-points): from 12 s (bands at 15 k-points) to 18 s (bands at 110 k-points) on 16 vCPUs (AMD EPYC), summing to 59 s.", "r²SCAN+SOC single point with band energies (40 atoms, 24 k-points, with a search for the band edges over many further k-points): 28 s on 16 vCPUs (AMD EPYC).", "Together these used 37 vCPU-minutes.", "Of these, the runs added for a study of the band edges with spin–orbit coupling (methods run: r²SCAN, r²SCAN+SOC) used 30 vCPU-minutes.", "A calculation may also rest on runs that weren't added for it."]}}